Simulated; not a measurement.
{"what": "Modifying a surface, as before an etch: O replaced by 2 F, on bare wurtzite ZnO(10-10)", "coverage": "1 exchange in the cell, which is 0.7 per nm², or 1/8 for each (1×1) cell of the unreconstructed face", "series": "The coverage changes, through 1, 2, 4, 6, 8 and 12 in the cell.", "method": "Plane-wave PAW DFT in our DFT code, with a smooth cutoff centred on 570 eV, a Γ-centred 2×2 mesh, a dipole correction, and Gaussian smearing of 0.02 eV, extrapolated to zero. Slabs and gases were relaxed in r²SCAN+rVV10. RPBE, rev-vdW-DF2 and HSE06 are single points on the r²SCAN+rVV10 structures and lattice, and of those only rev-vdW-DF2 has dispersion. The cell keeps the untreated lattice, so a modified layer can be strained. Energies have no zero-point, thermal or spin–orbit terms, and none is a barrier. Each slab's energy had a search for lower electronic states, spin-polarised ones included (a lighter one in HSE06). Each gas is the lowest of a few shapes, in each functional's own lowest spin, which needn't be the measured ground state.", "starting_surface": "Zn₆₄O₆₄, over 134.1 Å². The slab was cut from the bulk crystal, with 4 bilayers, of which the lowest 2 are held. Its back is bare and relaxed.", "search": "Basin hopping with short anneals, on the learned potentials PET-MAD-XS and PET-MAD-S (1.6), which have no spin, tried 6,170 structures, with the added atoms on the surface, in its bonds and beneath it. The lowest structures with other added elements were also tried here, first on a learned potential. The surface's own atoms could move, but none was added or lost beyond the exchange, which fixes only the net composition. A structure didn't count if a molecule had come off, if two like added atoms had bonded, if one lay among the held atoms, or if it stood over 6 Å above the starting top. DFT calculated 11 of them and relaxed 3, with PET-MAD-S choosing the optimiser's steps. The lowest in this cell needn't be the real surface's form, nor one that it can reach.", "known_errors": "This surface's values haven't been checked against measurements. On elemental metals, r²SCAN+rVV10 overbound 14 measured adatoms by a mean 12% of their bonds (0.41 eV), and RPBE erred by 5%. Against nine measured enthalpies of reactions among main-group gases, the bare electronic energies were off by a mean 2% (0.16 eV) in r²SCAN+rVV10, 8% in RPBE, 5% in rev-vdW-DF2 and 2% in HSE06. Against four of tungsten's fluorides, which also lack spin–orbit coupling, r²SCAN+rVV10 overbound by a mean 7% (0.9 eV). Removal energies haven't been checked against measurements, and aren't etch rates. They can jump by several eV between coverages, with how well the hole heals. Of about 1,600 whose remaining atoms another calculation also reached, a fifth were over 10% lower with the rest in its lowest known form. RPBE's removal energies can be far below the others'. In one test each on Si, TiN and HfO₂, relaxing the slabs in RPBE at its own volume raised them by 1, 5 and 19% (up to 0.65 eV), which closed under a fifth of that difference. A second search, twice as hard and from another seed, ended over 0.05 eV a cell above or below the first in 3 of 78 plain overlayers, and in 33 of 76 rebuilt layers. Those 33 differed by a median 3% of the mean reaction energy (0.04 eV), and four by over 10%. On the same structures and one k-point, VASP differed from our DFT code by a mean 0.7% in both 173 reaction energies (0.01 eV) and 100 removal energies (0.03 eV).", "lowest_structure_in_r²SCAN+rVV10": "The added atoms lie on the surface, and break none of its back bonds.", "reaction_energies_eV (negative is downhill)": [{"reaction": "O(surface) + 2 HF(g) → 2 F(surface) + H₂O(g)", "mean_from_the_starting_surface": {"r²SCAN+rVV10": -1.7, "RPBE": -1.36, "rev-vdW-DF2": -1.46, "HSE06": -1.54}, "methods_on_its_sign": "they agree"}, {"reaction": "O(surface) + F₂(g) → 2 F(surface) + 1/2 O₂(g)", "mean_from_the_starting_surface": {"r²SCAN+rVV10": -4.84, "RPBE": -4.4, "rev-vdW-DF2": -4.46, "HSE06": -4.74}, "methods_on_its_sign": "they agree"}], "taking_off_an_atom": {"about": "The energy to take one atom of the surface into the gas, alone or with ligands from within 5 Å. PET-MAD-S ranked up to 12 unlike atoms that have enough within that reach, mostly with only their own and the nearest others, and DFT relaxed what the easiest of those left behind. That had no further search, so each value is an upper bound on its reaction's energy in this cell. A lone atom was taken from a modified site. Bonds and moves are net changes, since a like atom can drop into the hole. Only these products were tried.", "from_this_surface": [{"leaves_as": "ZnF₂(g)", "its_unpaired_electrons_in_r²SCAN+rVV10": 0, "energy_eV": {"r²SCAN+rVV10": 4.42, "RPBE": 2.47, "rev-vdW-DF2": 3.58, "HSE06": 3.68}, "methods_on_the_sign": "they agree", "bonds_cut": {"Zn–O": 2, "Zn–F": 3}, "its_ligands": "It had 2 of its 2 ligands already.", "atoms_tried": 6, "largest_move_of_the_rest_Å": 0.34}]}, "the_modified_layer": {"about": "All in r²SCAN+rVV10, as means over each group. For the surface's own atoms, two numbers are the values before and after the modification. Bonds are judged by distance. A back bond joins two of the starting surface's atoms, other than H and terminal groups, and counts as broken once it's 25% longer or another atom has gone into it. ICOHP (more negative for a stronger covalent bond, and not a bond energy) and the bond order ICOBI come from our DFT code's own, still provisional projection, and compare only between bonds of the same elements. Bader's charges are left out where their basins are in doubt. Löwdin's depend on the projection, and show only trends.", "added_atoms": [{"atoms": "1 F, bonded to 3 Zn", "height_over_those_Å": 0.44, "Bader_charge_e": -0.79, "Löwdin_charge_e": -0.74, "F–Zn": {"length_Å": 2.042, "range_Å": [2.01, 2.09], "ICOHP_eV": -1.18, "ICOBI": 0.12}}, {"atoms": "1 F, bonded to 2 Zn", "height_over_those_Å": 1.35, "Bader_charge_e": -0.75, "Löwdin_charge_e": -0.71, "F–Zn": {"length_Å": 1.986, "range_Å": [1.91, 2.07], "ICOHP_eV": -1.57, "ICOBI": 0.19}}], "lowest_and_highest_added_atom_over_the_starting_top_Å": [-0.19, 1.37], "mean_distance_to_the_nearest_like_added_atom_Å": {"F": 2.98}, "the_surface's_atoms": [{"atoms": "3 Zn, bonded to 1 F of the added atoms", "rise_Å": 0.03, "Bader_charge_e": [1.27, 1.32], "change_of_Löwdin_charge_e": 0.02, "back_bonds_an_atom": {"before": 3.7, "kept": 3.0, "lost_in_the_exchange": 0.7}, "kept_back_bonds": {"to": "O", "length_Å": [1.946, 1.938], "ICOHP_eV": [-2.12, -2.16], "ICOBI": [0.27, 0.277]}}, {"atoms": "1 Zn, bonded to 2 F of the added atoms", "rise_Å": 0.36, "Bader_charge_e": [1.24, 1.38], "change_of_Löwdin_charge_e": 0.06, "back_bonds_an_atom": {"before": 3.0, "kept": 2.0, "lost_in_the_exchange": 1.0}, "kept_back_bonds": {"to": "O", "length_Å": [1.912, 1.938], "ICOHP_eV": [-2.2, -2.08], "ICOBI": [0.287, 0.274]}}], "broken_back_bonds_in_the_cell": 0}, "levels_eV": {"about": "The edges are the highest filled and lowest empty levels on the mesh, from the vacuum over the top face. The whole slab's are often states of its untreated back. They are a thin slab's, which may be surface states, and aren't the bulk's ionisation energy or electron affinity.", "edges": {"r²SCAN+rVV10": {"before": {"whole_slab": [-5.91, -4.65]}, "after": {"whole_slab": [-6.16, -4.88]}}, "HSE06": {"before": {"whole_slab": [-6.7, -4.17]}, "after": {"whole_slab": [-6.97, -4.41]}}}, "rise_of_the_vacuum_level_over_the_held_atoms'_potential": {"r²SCAN+rVV10": 0.23, "RPBE": 0.23, "rev-vdW-DF2": 0.22, "HSE06": 0.24}}, "other_structures": {"others_that_r²SCAN+rVV10_relaxed_to_within_0.01_to_0.2_eV_a_cell": 0, "some_with_other_sites_or_bonds (which needn't be the next lowest)": [{"r²SCAN+rVV10_energy_above_this_one_eV_a_cell": 0.51, "added_atoms": "1 F bonded to 2 Zn; 1 F bonded to 4 Zn, with at least one of those over 0.6 Å above it. Broken bonds of the surface's own: 0."}]}, "structure": {"about": "Relaxed in r²SCAN+rVV10, in Cartesian Å, and without its 64 deepest atoms.", "cell": [[12.903, 0.0, 0.0], [0.0, 10.392, 0.0], [0.0, 0.0, 29.0]], "added": ["F 6.33 2.43 12.69", "F 4.84 4.48 11.13"], "others": ["O 1.63 4.56 11.34", "Zn 7.88 2.66 11.34", "O 11.30 4.54 11.33", "Zn 4.99 2.41 11.33", "O 8.05 4.55 11.33", "O 8.05 9.70 11.30", "O 11.28 9.75 11.30", "O 1.62 9.79 11.29", "O 4.86 9.82 11.27", "Zn 1.61 2.73 11.02", "Zn 11.23 2.72 11.02", "Zn 8.06 7.89 10.97", "Zn 1.62 7.97 10.97", "Zn 11.28 7.94 10.96", "Zn 4.86 8.01 10.96", "Zn 9.65 10.39 10.53", "Zn 9.67 5.11 10.53", "Zn 12.90 5.16 10.52", "Zn 3.23 0.02 10.49", "Zn 12.89 10.37 10.49", "O 9.57 1.96 10.49", "O 3.31 2.01 10.48", "Zn 6.50 10.39 10.44", "O 12.89 1.95 10.38", "Zn 3.11 5.20 10.38", "O 3.25 7.14 10.37", "O 0.02 7.13 10.36", "O 9.68 7.09 10.35", "Zn 6.59 5.15 10.35", "O 6.42 7.09 10.35", "O 6.47 1.92 10.16", "O 0.01 4.54 8.57", "O 9.68 9.74 8.57", "O 9.68 4.52 8.57", "Zn 9.63 2.55 8.56", "O 3.22 9.76 8.55", "O 12.90 9.74 8.54", "O 3.23 4.53 8.54", "Zn 3.27 2.56 8.52", "O 6.46 9.70 8.51", "O 6.44 4.56 8.49", "Zn 12.89 2.58 8.46", "Zn 9.69 7.78 8.45", "Zn 12.90 7.78 8.44", "Zn 3.22 7.81 8.44", "Zn 6.46 7.76 8.42", "Zn 6.46 2.59 8.38", "Zn 11.29 5.14 7.65", "Zn 11.28 10.37 7.64", "Zn 8.07 10.35 7.64", "Zn 4.85 10.36 7.64", "Zn 1.61 10.37 7.63", "Zn 1.60 5.15 7.63", "Zn 8.10 5.15 7.63", "Zn 4.82 5.17 7.61", "O 1.63 1.96 7.60", "O 11.26 1.95 7.59", "O 1.62 7.13 7.57", "O 4.82 7.14 7.56", "O 11.29 7.12 7.56", "O 8.08 7.12 7.56", "O 4.82 1.93 7.54", "O 8.09 1.93 7.53"]}, "run_times": ["r²SCAN+rVV10 relaxation of the starting surface in our DFT code, with other functionals' single points (128 atoms): 846 s on 16 vCPUs (AMD EPYC).", "r²SCAN+rVV10 relaxations of a gas in our DFT code, with other functionals' single points, 5 runs (2 to 3 atoms): 143 to 1,851 s each on 8 vCPUs (AMD EPYC, Intel Xeon).", "relaxations with the treatment undone, on the learned potential PET-MAD-S (1.6): 155 s on 16 vCPUs (AMD EPYC).", "HSE06 single points in our DFT code, from r²SCAN+rVV10's states, 2 runs (128 to 129 atoms): 46 to 79 s each on one H200.", "basin hopping on the learned potentials PET-MAD-XS and PET-MAD-S (1.6), 2 runs (129 atoms): 1,142 to 2,141 s each on 16 vCPUs (AMD EPYC).", "r²SCAN+rVV10 relaxations of a coverage's candidates in our DFT code, with other functionals' single points (129 atoms): 1,278 s on 16 vCPUs (AMD EPYC).", "relaxations with a learned potential, and not DFT (129 atoms): 1 s on one shared H100.", "r²SCAN+rVV10 relaxations of the surfaces that products leave behind, in our DFT code, with other functionals' single points (126 atoms): 804 s on 16 vCPUs (AMD EPYC)."]}